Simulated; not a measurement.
{"series": "Selective deposition: a molecule's loss from a layer of BuPO₃H₂ [butylphosphonic acid] on bare Co(0001), by each co-reactant", "what_changes": "the co-reactant", "about": "These values are gathered from the members' own records, and the series may have further members that aren't given here. A pair of members is compared in the methods that have both. The methods disagree on it if two put it in opposite orders, each by more than any stated margin, and it's otherwise too close to tell if one is within that margin. Signs are counted likewise. A percentage is null where the mean size is within the margin. Agreement between methods doesn't show that they're right.", "quantities": [{"quantity": "the energy of the fastest reaction's top, from the reactants, in eV", "methods_and_checks": ["Each member is the first loss from one small, full layer, of a molecule from its better-held half (or of the nearest pairs, for a disulfide). A molecule's going back as it came is left out of the losses by heat. Which sorts were searched depends on what lies near those molecules, such as a proton of the face's, so a difference between members may be their packings' doing. A lower path, or another reaction altogether, may exist. Plane-wave PAW DFT on slabs in the DFT code. Learned potentials proposed the structures, r²SCAN+rVV10 converged them, and any other method is a single point on those. Energies have no zero-point terms. The fastest of the searched reactions is taken for each member, by transition-state theory at 250 °C and 10 Pa, so its sort can change along the series. No rate can exceed the gas's collisions with a site. A star marks what is bound to the surface, and an amorphous face is one small patch, whose sites may not be typical. A product can fall back until its by-product leaves, or until a further step uses it up, which is assumed to take a second. An H atom that splits off an arriving molecule on a metal is assumed not to return. This method's transition states missed our check against measurements: r²SCAN+rVV10 put 18 of 19, mostly of small molecules on silicon and metals, lower against the gas than experiments do, and was off by 0.38 eV on average (76% of their mean size, or 3.7 decades in a rate at 250 °C), and rev-vdW-DF2 by 0.30 eV (59%). A second check judged r²SCAN+rVV10's mean errors by pass marks that we fixed beforehand. Its measurements are mostly of small molecules, and its desorptions mostly of weakly bound ones, near 200 K. The 55 free-energy barriers to desorption from metals were 22% off, mostly too high, which passes, but is no better than guessing one value for all (rev-vdW-DF2 was 30% off, mostly too low, and misses). Without Au and Ag r²SCAN+rVV10's error is 32%, which would miss. The 31 on bare oxides and graphite were 18% off, which passes (rev-vdW-DF2 was 29% off, and misses). The 20 prefactors of desorption were 1.5 decades off, mostly too high, which only just passes, but is no better than guessing one value for all. The 16 free-energy barriers to a first reaction on metals were 26% off, mostly too low, which misses (rev-vdW-DF2 was 26% off, mostly too low, and misses). The 14 free-energy barriers to a layer's decomposition on metals were 51% off, mostly too high, which misses, and is no better than guessing one value for all (rev-vdW-DF2 was 50% off, and misses). The worst was four times too high, in a perfect layer that left its fragments no free site, and 3 more layers gave no value. The 10 chances that a precursor reacts at a collision were 4.2 decades off, too high in 8, which misses, and is no better than guessing one value for all (rev-vdW-DF2 was 4.0 decades off, too high in 8, and misses). About half of those references are our estimates from the dose that saturates a face, whereas the calculation is for its best site. The 12 chances that H₂ or CH₄ reacts at a collision with a metal were 1.6 decades off, too high in 12, which passes (rev-vdW-DF2 was 1.0 decades off, too high in 10, and passes). The 43 full layers' densities were 27% off, which misses. On metals the outcome was right for 42 of 43 molecules that react on heating, and 18 of 27 that leave whole, which misses. Another 5 of its slowest cases hadn't ended. No rate was checked for a precursor of Mo, Ru or Hf, on a native oxide, or for any precursor on a layer. These are calculated steps on ideal slabs, and no forecast of whether or where a film grows, even where the methods agree. A rule that we built on such steps called 22 of 50 published cases of selective deposition rightly (44%), where always saying “no selectivity” gets 25."], "members": [{"member": "H₂O [water]", "note": "C₄H₁₀O₃P* + H₂O → BuPO₃H₂ + OH*. In r²SCAN+rVV10 its products lie 0.71 eV above that top, which can matter more to its rate. Its cell is the wider one. The layer is crowded, in that its weakest molecule gains 0.4 eV less than a lone one in r²SCAN+rVV10. Any one molecule's loss can relieve that, so a fast loss may only thin the layer. ", "rev-vdW-DF2": 0.92, "optB88-vdW": 0.93}]}, {"quantity": "the fastest reaction's effective free-energy barrier G at 250 °C and 10 Pa, in eV, such that its rate for a site is (kT/h) exp(−G/kT)"}]}